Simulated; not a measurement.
{"formula": "ZrNbW6", "space_group": "P4/mmm", "property": "Bader charges", "method": {"name": "r²SCAN, with Bader's analysis of the density", "program": "our DFT code", "known_error": "In our tests on over 100 crystals, our DFT code's and VASP's mean charges of an element differed by 0.01 e in the median, and by about 0.3 e at most, in perchlorates, where our DFT code's match a calculation with all the electrons."}, "notes": ["Sites are numbered by element in the order of the structure's list, and are given only where an element's atoms differ by 0.05 e or more.", "A Bader charge is not an oxidation state: in a salt it's usually smaller, and in an alloy it also counts how the atoms share the space.", "Our own script averages the atoms' charges, and gives any maximum of the density on a bond between two like atoms of a non-metal or metalloid to those atoms.", "Electrons between the atoms, as in an electride, count as an atom's unless the density has a maximum there.", "The values leave out spin–orbit coupling."], "structure": {"cell": {"a": 4.546, "c": 6.433}, "sites": [["Zr", "1a", 0, 0, 0], ["Nb", "1d", 0.5, 0.5, 0.5], ["W", "1b", 0, 0, 0.5], ["W", "1c", 0.5, 0.5, 0], ["W", "4i", 0, 0.5, 0.254]], "relaxed_in": "r²SCAN", "starting_structure": "a calculated one from the Open Quantum Materials Database"}, "values": {"mean_charges_e": {"Zr": 1.23, "Nb": 0.78, "W": -0.33}, "charges_of_unlike_sites_e": {"W1": -0.16, "W2": -0.27, "W3": -0.39}, "mean_basin_volumes_Å3": {"Zr": 12.6, "Nb": 13.7, "W": 17.8}}, "ground_state": {"method": "r²SCAN", "program": "our DFT code", "energy_above_hull_meV_per_atom": 106, "magnetic_order": "none"}, "run_times": {"this_property": ["Our DFT code, r²SCAN single point with Bader charges (8 atoms, 640 k-points): 49 s on 4 vCPUs (Intel Xeon)."]}}